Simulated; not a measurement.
{"formula": "Ca3Ru2Ge4", "space_group": "C2/m", "property": "Bader charges", "method": {"name": "r²SCAN, with Bader's analysis of the density", "program": "our DFT code", "known_error": "In our tests on over 100 crystals, our DFT code's and VASP's mean charges of an element differed by 0.01 e in the median, and by about 0.3 e at most, in perchlorates, where our DFT code's match a calculation with all the electrons."}, "notes": ["Sites are numbered by element in the order of the structure's list, and are given only where an element's atoms differ by 0.05 e or more.", "A Bader charge is not an oxidation state: in a salt it's usually smaller, and in an alloy it also counts how the atoms share the space.", "Our own script averages the atoms' charges, and gives any maximum of the density on a bond between two like atoms of a non-metal or metalloid to those atoms.", "Electrons between the atoms, as in an electride, count as an atom's unless the density has a maximum there."], "values": {"mean_charges_e": {"Ca": 1.38, "Ru": -0.79, "Ge": -0.64}, "charges_of_unlike_sites_e": {"Ge1": -0.46, "Ge2": -0.82}, "mean_basin_volumes_Å3": {"Ca": 13.9, "Ru": 22.6, "Ge": 24.8}}, "structure": {"cell": {"a": 11.116, "b": 4.261, "c": 8.256, "beta": 107.56}, "sites": [["Ca", "2a", 0, 0, 0], ["Ca", "4i", 0.3853, 0, 0.3068], ["Ru", "4i", 0.3111, 0, 0.6422], ["Ge", "4i", 0.1081, 0, 0.4105], ["Ge", "4i", 0.2839, 0, 0.9216]], "relaxed_in": "r²SCAN", "starting_structure": "a calculated one, made by putting other elements into a structure from the Materials Project or the Crystallography Open Database and relaxing it with the learned potential PET-OMat"}, "ground_state": {"method": "r²SCAN", "program": "our DFT code", "energy_above_hull_meV_per_atom": 49, "magnetic_order": "none"}, "run_times": {"this_property": ["Our DFT code, r²SCAN single point with Bader charges (9 atoms, 480 k-points): 14 s on 16 vCPUs (AMD EPYC)."]}}